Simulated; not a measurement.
{"formula": "Ti2O", "space_group": "P-3m1", "property": "vacancy", "of": {"defect": "O vacancy", "charge": 0}, "method": {"name": "r²SCAN supercell, relaxed in a fixed cell", "program": "dft", "known_error": "In 25 pure metals the vacancy's energy was 0.3 eV from the measured one on average and up to 1.1 eV off, and O's in twelve oxides 0.8 eV and up to 1.9; no alloy or metallic compound was checked, and of magnetic compounds only two oxides, whose O vacancies were 0.3 and 0.9 eV too high."}, "notes": ["It is in a supercell of 72 atoms that repeats every 9.6 Å.", "In the compound the chemical potential of O is at most its element's, and wherever it is lower, the vacancy costs less by as much.", "The remaining notes are on the crystal's structure and ground state.", "A real form can lie above another if it is made at high pressure or temperature. DFT can also misrank two forms, as r²SCAN puts rutile above anatase, and hcp Co above bcc."], "caution": "The crystal's structure or ground state is in some doubt; see the notes after the results.", "values": {"formation_energy_with_its_atom_put_in_its_element_eV": 5.79, "the_same_with_no_atom_moved_eV": 5.84, "element_as": "O₂ molecules", "change_of_net_moment_muB": 0.0}, "structure": {"cell": {"a": 2.952, "c": 4.813}, "sites": [["Ti", "2d", "1/3", "2/3", 0.2688], ["O", "1a", 0, 0, 0]], "relaxed_in": "r²SCAN", "starting_structure": "a calculated one from the Materials Project"}, "ground_state": {"method": "r²SCAN", "program": "dft", "energy_above_hull_meV_per_atom": 6, "magnetic_order": "none"}, "notes_on_the_results": {"notes": ["Relaxing moves the nearest atoms: 6 Ti by 0.01 Å outwards on average.", "A learned potential (PET-OMat) gave DFT its first guess, and found no other low minimum by pushing the atoms around this vacancy.", "The remaining notes are on the crystal's structure and ground state.", "The crystal lies 6 meV per atom above another structure of this formula, one built by analogy with a form of Ti₆O₂N, in space group Pnnm."]}, "run_times": {"this_property": ["The learned potential PET-OMat, relaxations of a supercell with a vacancy (71 atoms, 1 defect position): 35 s on 16 vCPUs (AMD EPYC).", "r²SCAN relaxation in a fixed cell, 2 runs (3×3×3 k-mesh): 72 s (72 atoms, 3 steps) and 2.0 min (71 atoms, 5 steps) on 16 vCPUs (AMD EPYC).", "r²SCAN single point, 4 runs (71 atoms): from 35 s (3×3×3 k-mesh) to 1.9 min (192 k-points) on 16 vCPUs, summing to 5.4 min.", "r²SCAN single point, 2 runs (3 atoms): 3 s (648 k-points) and 10 s (4,608 k-points) on 4 vCPUs (AMD EPYC).", "Together these used 2.5 vCPU-hours.", "Its runs, timed or not, include those on the perfect crystal, but not any shared ones behind its element's energy."]}}